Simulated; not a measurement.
{"formula": "SrSn2Bi", "space_group": "P4/mmm", "property": "plasma frequency and Fermi velocity", "method": {"name": "r²SCAN+rVV10", "program": "The DFT code and BoltzTraP2 26.3.1", "known_error": "In our tests on 28 metals, its plasma frequencies missed the measured ones by 13% in the median and were mostly too high, most of all in the magnets Fe and FeSn, at 1.7 and 2.6 times the measured."}, "notes": ["BoltzTraP2 interpolated the bands from 2730 irreducible k-points. The sums over the Fermi surface are at 300 K, without spin–orbit coupling. The plasma frequency is Drude's, unscreened. All electrons are taken to have one mean free path λ, which isn't calculated. Correlations that make electrons heavier are left out."], "structure": {"cell": {"a": 4.809, "c": 5.078}, "sites": [["Sr", "1a", 0, 0, 0], ["Sn", "2e", 0, 0.5, 0.5], ["Bi", "1c", 0.5, 0.5, 0]], "relaxed_in": "r²SCAN+rVV10", "starting_structure": "a calculated one from the Alexandria database"}, "values": {"plasma_frequency_eV": 6.93, "rms_fermi_velocity_1e5_m_per_s": 9.56, "resistivity_times_mean_free_path_1e-16_ohm_m2": 10.7, "lowest_plasma_frequency_eV": 6.3, "highest_plasma_frequency_eV": 8.06, "resistivity_times_mean_free_path_along_best_axis_1e-16_ohm_m2": 8.32, "resistivity_times_mean_free_path_along_worst_axis_1e-16_ohm_m2": 12.5}, "ground_state": {"method": "r²SCAN+rVV10", "program": "dft", "energy_above_hull_meV_per_atom": 78, "magnetic_order": "none"}, "notes_on_the_results": {"notes": ["The plasma frequency is 6.30 eV in the ab plane and 8.06 along c, with a root mean square of 6.93. On their own k-mesh, these sums have 0.59 states per eV and atom at the Fermi level.", "The resistivity times λ is 12.5 × 10⁻¹⁶ Ω m² in the ab plane and 8.32 along c, with a harmonic mean of 10.7."]}, "run_times": {"this_property": ["r²SCAN+rVV10 single point with band energies, 2 runs (4 atoms, 360 k-points): 9 s (bands at 70 k-points) and 13 s (bands at 180 k-points) on 4 vCPUs (AMD EPYC).", "r²SCAN+rVV10 single point with band energies, 7 runs (4 atoms, 360 k-points): from 6 s (bands at 320 k-points) to 17 s (bands at 2,730 k-points) on 16 vCPUs (AMD EPYC), summing to 59 s.", "BoltzTraP2, band interpolation and Boltzmann transport, 5 runs (4 atoms, 4 bands): from 9 s (70 irreducible k-points) to 54 s (2,730 irreducible k-points) on 4 vCPUs (AMD EPYC), summing to 1.7 min.", "Together these used 24 vCPU-minutes."]}}